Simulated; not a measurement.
{"formula": "SrCo2Si", "space_group": "R-3m", "property": "altermagnetism and spin splitting", "method": {"name": "r²SCAN", "program": "dft", "known_error": "Its classing of a given order agreed with a second analysis for all 137 antiferromagnets in our tests, so it is as sure as the calculated order and structure."}, "notes": ["The remaining notes are on the crystal's structure and ground state.", "r²SCAN puts the magnetic metals Cr, Fe and Co too low in energy beside many of their compounds, so one that has been made can seem unstable, most of all where that element is among its competing phases.", "r²SCAN can give a metal moments that are too large, or that the real one lacks, and can choose the wrong order."], "caution": "The crystal's structure or ground state is in some doubt; see the notes after the results.", "values": {"is_altermagnet": false, "largest_spin_moment_within_a_sphere_μB": 1.69}, "structure": {"cell": {"a": 4.067, "c": 16.238}, "sites": [["Sr", "3a", 0, 0, 0], ["Co", "6c", 0, 0, 0.1784], ["Si", "3b", 0, 0, 0.5]], "relaxed_in": "r²SCAN", "starting_structure": "a calculated one from the Alexandria database"}, "ground_state": {"method": "r²SCAN", "program": "dft", "energy_above_hull_meV_per_atom": 32, "magnetic_order": "antiferromagnetic", "kind_of_order_is_decided_in_this_method": false}, "notes_on_the_results": {"notes": ["In the calculated order, spins are parallel out to 4.71 Å, and opposed in all of the Co–Co pairs at 5.55 Å and in all at 5.80 Å. The real crystal's pattern can be another.", "It isn't an altermagnet, since a translation takes one spin's atoms to the other's, which makes the two spins' bands the same at every k-point. None of the orders that were searched is one.", "The remaining notes are on the crystal's structure and ground state.", "The magnetic order is undecided, since the lowest states are too close to rank with confidence."]}}